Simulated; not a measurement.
{"material": "Hf₄CuSi₄ on InGaP₂(001)", "family": "metallic compounds on III–V and II–VI semiconductors", "design": {"semiconductor": "InGaP2", "face": "(001)", "contact": "Hf4CuSi4"}, "name": "Hf₄CuSi₄ on InGaP₂(001)", "semiconductor": "InGaP2", "semiconductor_face": "(001)", "contact": "Hf4CuSi4", "contact_structure": "relaxed from COD 7213544", "contact_space_group": "C2/m", "spin": "none, so any magnetic order is left out", "terminating_element": null, "segregated_element": null, "method": "Periodic cells of alternating semiconductor and contact, each with two interfaces and its own orientation of the contact, which takes the strain. The learned potential PET-MAD chose each cell's endings and arrangement. Our DFT code then relaxed all but the semiconductor's middle in r²SCAN (PAW, 480 eV). A barrier joins r²SCAN's Fermi level to the bulk's HSE06 band edges through the electrostatic potential in that middle, with spin–orbit coupling in the valence edge. It and the interface energy are means of the cell's two interfaces. The interface energy is against the bulk semiconductor and the strained contact, whose strain energy is the learned potential's, at the chemical potentials given, which are in the middle of any range that is left free, and against the pure element for any added atoms. That with no reservoir has each cell at the potentials that favour it least, of those that the two crystals allow with the difference between the two mixed elements held as given. A relaxation has settled once its forces are under 0.12 eV/Å and the next step promises under 0.03 eV, or once they are under 0.35 eV/Å and two steps have gained under 0.03 eV.", "check_against_measurements": {"summary": "This method failed its comparison with measurements on such contacts. Against 47 published barriers of cleanly laid contacts on III–V crystals, nearly all pure metals and two on an antimony-covered face, it was 0.30 eV off (root mean square), and 0.19 eV too low on average. The difference between two contacts on one crystal was 0.22 eV off, which is worse than the 0.17 eV of predicting none, though the difference between two semiconductors under one metal did beat that. These compounds, the ordered alloys and interface energies are unchecked. So these values are this method's, and aren't known to be a real contact's.", "properties": {}}, "notes": ["every interface is clean and at 0 K; the search lets the outer 3 to 4 Å of each crystal mix, which for a reactive metal can take up most or all of the contact, as that may be only 11 Å thick", "the search is short and can miss the lowest arrangement, and the barriers have no image lowering or band bending", "the k-mesh is shifted to leave out the zone's centre, so states at a band's very edge aren't sampled; a negative barrier means that the Fermi level lies in the band, and its size is rough", "VASP supplied the band edges' small steps from the k-mesh to the true extrema, and the spin–orbit shift", "the two mixed elements' chemical potentials differ as the energies of formation of InP and GaP do, or as nearly as the contact allows", "InGaP₂ is an ordered crystal, which stands for the alloy with equal parts"], "caution": "Some of these results are doubtful; see the notes after them.", "electron_barrier_eV": 0.55, "hole_barrier_eV": 1.19, "hse06_band_gap_eV": 1.73, "interface_energy_J_per_m2": 0.23, "interface_energy_with_no_reservoir_J_per_m2": 1.54, "values_are": "means over the cells", "cells_without_a_result": 0, "barrier_standard_error_eV": 0.24, "barrier_standard_error_is": "from the difference between a cell's two interfaces", "chemical_potentials_against_the_elements_eV": {"In": -0.35, "Ga": -0.64, "P": -0.35, "Hf": -0.6, "Cu": -2.38, "Si": -0.6}, "cells": [{"contact_face": "(100)", "contact_strains_percent": [5.5, -5.7], "area_angstrom2": 96.1, "formula": "Cu6Ga24Hf37In24P54Si27", "electron_barrier_eV": 0.55, "hole_barrier_eV": 1.19, "interface_energy_J_per_m2": 0.23, "rough_electron_barriers_at_the_semiconductors_upper_and_lower_faces_from_the_field_in_its_middle_eV": [0.31, 0.78], "k_mesh": [4, 4, 1], "largest_force_eV_per_angstrom": 0.026, "relaxation_settled": true, "thickest_mixed_layer_angstrom": 2.0, "contact_atoms": 70, "contact_atoms_over_3.6_angstrom_from_the_semiconductors": 37, "structure_from_the_learned_potential": {"lattice_angstrom": [[4.002, 8.004, 0.0], [-8.004, 8.004, 0.0], [-1.315, 5.189, 36.356]], "species": ["Si", "Si", "Si", "Hf", "Hf", "Si", "Hf", "Si", "Si", "Hf", "Hf", "Hf", "Hf", "Hf", "Hf", "P", "Hf", "P", "Hf", "Hf", "Si", "P", "P", "P", "P", "In", "In", "In", "In", "In", "In", "P", "P", "P", "P", "P", "P", "Ga", "Ga", "Ga", "Ga", "Ga", "Ga", "P", "P", "P", "P", "P", "P", "In", "In", "In", "In", "In", "In", "P", "P", "P", "P", "P", "P", "Ga", "Ga", "Ga", "Ga", "Ga", "Ga", "P", "P", "P", "P", "P", "P", "In", "In", "In", "In", "In", "In", "P", "P", "P", "P", "P", "P", "Ga", "Ga", "Ga", "Ga", "Ga", "Ga", "P", "P", "P", "P", "P", "P", "In", "In", "In", "In", "In", "In", "P", "P", "P", "P", "P", "P", "Ga", "Ga", "Ga", "Ga", "Ga", "Ga", "Hf", "Hf", "P", "P", "P", "Si", "Hf", "Si", "P", "P", "Hf", "P", "Hf", "Hf", "Hf", "Hf", "Hf", "Hf", "Hf", "Hf", "Si", "Si", "Si", "Hf", "Si", "Si", "Si", "Cu", "Cu", "Cu", "Si", "Si", "Si", "Hf", "Hf", "Hf", "Si", "Si", "Si", "Hf", "Hf", "Hf", "Hf", "Hf", "Hf", "Si", "Si", "Si", "Hf", "Hf", "Hf", "Si", "Si", "Si", "Cu", "Cu", "Cu"], "cartesian_positions_angstrom": [[-0.311, 9.212, -15.57], [-3.024, 11.915, -15.505], [2.345, 6.546, -15.48], [-5.016, 7.917, -14.915], [-2.428, 5.202, -14.927], [-5.196, 5.346, -14.892], [0.326, 2.569, -14.864], [-2.465, 2.582, -14.872], [-7.842, 7.944, -14.804], [-0.931, 11.056, -13.697], [0.625, 5.378, -13.614], [1.613, 8.306, -13.566], [-1.826, 8.032, -13.509], [-3.61, 13.638, -13.495], [-4.529, 10.761, -13.439], [-4.196, 8.448, -12.455], [-4.379, 5.891, -12.419], [-1.711, 5.714, -12.42], [-6.893, 8.462, -12.365], [-1.854, 3.096, -12.336], [0.909, 3.062, -12.261], [-0.244, 9.344, -11.954], [-5.579, 12.757, -11.906], [-2.27, 12.087, -11.738], [2.788, 8.474, -11.263], [-6.264, 6.425, -10.073], [-1.894, 10.154, -10.005], [2.01, 6.349, -9.889], [-6.11, 9.664, -9.842], [-2.045, 5.149, -9.82], [-1.913, 2.243, -9.479], [-4.12, 5.964, -8.532], [-0.059, 5.998, -8.437], [-3.968, 9.98, -8.477], [-4.019, 14.036, -8.305], [-0.056, 10.022, -8.228], [0.113, 2.025, -8.071], [-4.059, 4.054, -7.012], [-3.973, 7.97, -7.145], [-3.981, 11.972, -7.09], [0.013, -0.024, -6.904], [0.072, 4.08, -6.95], [-0.078, 7.976, -7.03], [-2.027, 12.01, -5.715], [-5.934, 7.986, -5.722], [-5.933, 12.021, -5.704], [1.951, 7.988, -5.716], [-2.006, 4.034, -5.732], [-2.048, 7.985, -5.731], [-2.001, 10.005, -4.164], [-6.003, 6.003, -4.164], [-6.003, 10.005, -4.164], [2.001, 6.003, -4.164], [-2.001, 2.001, -4.164], [-2.001, 6.003, -4.164], [0.0, 10.005, -2.616], [-4.002, 6.003, -2.616], [-4.002, 10.005, -2.616], [-4.002, 14.007, -2.616], [0.0, 2.001, -2.616], [0.0, 6.003, -2.616], [-4.002, 4.002, -1.308], [-4.002, 8.004, -1.308], [-4.002, 12.006, -1.308], [0.0, 0.0, -1.308], [0.0, 4.002, -1.308], [0.0, 8.004, -1.308], [-2.001, 12.006, 0.0], [-6.003, 8.004, 0.0], [-6.003, 12.006, 0.0], [2.001, 8.004, 0.0], [-2.001, 4.002, 0.0], [-2.001, 8.004, 0.0], [-2.001, 10.005, 1.549], [-6.003, 6.003, 1.549], [-6.003, 10.005, 1.549], [2.001, 6.003, 1.549], [-2.001, 2.001, 1.549], [-2.001, 6.003, 1.549], [0.0, 10.005, 3.098], [-4.002, 6.003, 3.098], [-4.002, 10.005, 3.098], [-4.002, 14.007, 3.098], [0.0, 2.001, 3.098], [0.0, 6.003, 3.098], [-4.002, 4.002, 4.406], [-4.002, 8.004, 4.406], [-4.002, 12.006, 4.406], [0.0, 0.0, 4.406], [0.0, 4.002, 4.406], [0.0, 8.004, 4.406], [-1.993, 12.046, 5.736], [-6.005, 7.908, 5.704], [-6.015, 12.063, 5.719], [2.009, 7.963, 5.724], [-1.986, 4.077, 5.755], [-2.014, 7.951, 5.704], [-6.022, 9.977, 7.08], [-1.969, 2.014, 7.162], [-1.966, 9.977, 7.162], [2.01, 6.007, 7.364], [-2.05, 6.053, 7.389], [-2.055, 13.998, 7.39], [-4.053, 9.805, 8.703], [0.035, 1.609, 8.737], [-0.003, 6.428, 8.847], [0.047, 10.089, 8.801], [-4.04, 13.722, 8.98], [-4.022, 5.971, 9.048], [-3.251, 11.671, 10.026], [-0.807, 11.928, 10.052], [-7.612, 7.698, 10.205], [-4.508, 8.029, 10.207], [0.238, 8.238, 10.374], [-0.188, 4.697, 10.39], [-6.199, 10.707, 10.463], [-1.726, 2.325, 10.598], [1.658, 5.051, 11.864], [-1.488, 7.642, 11.861], [-4.088, 10.438, 12.023], [2.801, 8.287, 12.126], [-3.72, 6.012, 12.167], [0.128, 11.198, 12.245], [-1.855, 4.263, 12.273], [0.222, 2.112, 12.348], [-5.957, 8.314, 12.409], [-2.404, 13.844, 12.5], [0.361, 8.856, 13.39], [-0.368, 5.908, 13.541], [-2.267, 11.601, 13.552], [-4.794, 14.192, 13.586], [-3.017, 8.667, 13.643], [-5.824, 11.303, 13.72], [-0.334, 1.055, 14.787], [-3.022, 3.732, 14.803], [-2.908, 6.333, 14.838], [-0.235, 3.671, 14.916], [-5.511, 8.98, 14.943], [-5.666, 6.388, 14.952], [-1.04, 7.707, 15.509], [-3.716, 10.406, 15.594], [1.59, 5.081, 15.596], [1.368, 7.278, 15.777], [-1.293, 9.909, 15.803], [-3.991, 12.598, 15.878], [1.098, 9.452, 16.145], [-1.568, 12.093, 16.222], [-4.236, 14.802, 16.234], [-0.968, 5.463, 16.909], [-3.6, 8.105, 16.899], [-6.318, 10.802, 16.922], [-1.119, 2.846, 16.922], [-3.765, 5.494, 16.915], [-6.449, 8.188, 16.959], [0.405, 11.188, 18.134], [-2.255, 13.87, 18.148], [3.047, 8.562, 18.154], [2.25, 5.631, 18.225], [-0.396, 8.253, 18.183], [-3.089, 10.926, 18.216], [-0.249, 5.96, 19.458], [-2.92, 8.591, 19.415], [-5.596, 11.312, 19.417], [-0.439, 3.354, 19.473], [-3.056, 5.976, 19.459], [-5.748, 8.692, 19.462], [1.561, 7.385, 20.171], [-1.144, 10.008, 20.091], [-3.79, 12.714, 20.134], [1.267, 9.561, 20.492], [-1.401, 12.205, 20.481], [-4.024, 14.912, 20.548]]}, "structure_relaxed_in_r2scan": {"lattice_angstrom": [[4.002, 8.004, 0.0], [-8.004, 8.004, 0.0], [-1.28, 5.221, 36.336]], "species": ["Si", "Si", "Si", "Hf", "Hf", "Si", "Hf", "Si", "Si", "Hf", "Hf", "Hf", "Hf", "Hf", "Hf", "P", "Hf", "P", "Hf", "Hf", "Si", "P", "P", "P", "P", "In", "In", "In", "In", "In", "In", "P", "P", "P", "P", "P", "P", "Ga", "Ga", "Ga", "Ga", "Ga", "Ga", "P", "P", "P", "P", "P", "P", "In", "In", "In", "In", "In", "In", "P", "P", "P", "P", "P", "P", "Ga", "Ga", "Ga", "Ga", "Ga", "Ga", "P", "P", "P", "P", "P", "P", "In", "In", "In", "In", "In", "In", "P", "P", "P", "P", "P", "P", "Ga", "Ga", "Ga", "Ga", "Ga", "Ga", "P", "P", "P", "P", "P", "P", "In", "In", "In", "In", "In", "In", "P", "P", "P", "P", "P", "P", "Ga", "Ga", "Ga", "Ga", "Ga", "Ga", "Hf", "Hf", "P", "P", "P", "Si", "Hf", "Si", "P", "P", "Hf", "P", "Hf", "Hf", "Hf", "Hf", "Hf", "Hf", "Hf", "Hf", "Si", "Si", "Si", "Hf", "Si", "Si", "Si", "Cu", "Cu", "Cu", "Si", "Si", "Si", "Hf", "Hf", "Hf", "Si", "Si", "Si", "Hf", "Hf", "Hf", "Hf", "Hf", "Hf", "Si", "Si", "Si", "Hf", "Hf", "Hf", "Si", "Si", "Si", "Cu", "Cu", "Cu"], "cartesian_positions_angstrom": [[-0.324, 9.188, -15.559], [-3.027, 11.896, -15.487], [2.324, 6.528, -15.48], [-5.001, 7.89, -14.9], [-2.426, 5.165, -14.918], [-5.205, 5.314, -14.88], [0.34, 2.546, -14.856], [-2.48, 2.549, -14.864], [-7.835, 7.932, -14.787], [-0.954, 11.029, -13.694], [0.597, 5.344, -13.597], [1.651, 8.272, -13.56], [-1.794, 8.014, -13.454], [-3.598, 13.636, -13.487], [-4.474, 10.718, -13.413], [-4.17, 8.417, -12.433], [-4.404, 5.87, -12.423], [-1.737, 5.676, -12.421], [-6.893, 8.453, -12.342], [-1.839, 3.025, -12.335], [0.957, 3.051, -12.264], [-0.177, 9.344, -11.939], [-5.569, 12.764, -11.891], [-2.289, 12.03, -11.76], [2.798, 8.432, -11.237], [-6.283, 6.476, -10.102], [-1.902, 10.12, -10.036], [2.011, 6.33, -9.869], [-6.114, 9.626, -9.82], [-2.025, 5.108, -9.837], [-1.93, 2.204, -9.48], [-4.113, 5.962, -8.561], [-0.059, 6.002, -8.422], [-3.967, 9.986, -8.468], [-4.014, 14.046, -8.301], [-0.077, 10.017, -8.22], [0.1, 2.038, -8.058], [-4.065, 4.058, -7.029], [-3.977, 7.965, -7.16], [-3.979, 11.978, -7.097], [0.007, -0.016, -6.909], [0.066, 4.082, -6.94], [-0.083, 7.981, -7.024], [-2.03, 12.016, -5.709], [-5.938, 7.986, -5.718], [-5.932, 12.021, -5.696], [1.947, 7.991, -5.707], [-2.015, 4.037, -5.726], [-2.058, 7.986, -5.722], [-2.001, 10.005, -4.164], [-6.003, 6.003, -4.164], [-6.003, 10.005, -4.164], [2.001, 6.003, -4.164], [-2.001, 2.001, -4.164], [-2.001, 6.003, -4.164], [0.0, 10.005, -2.616], [-4.002, 6.003, -2.616], [-4.002, 10.005, -2.616], [-4.002, 14.007, -2.616], [0.0, 2.001, -2.616], [0.0, 6.003, -2.616], [-4.002, 4.002, -1.308], [-4.002, 8.004, -1.308], [-4.002, 12.006, -1.308], [0.0, 0.0, -1.308], [0.0, 4.002, -1.308], [0.0, 8.004, -1.308], [-2.001, 12.006, 0.0], [-6.003, 8.004, 0.0], [-6.003, 12.006, 0.0], [2.001, 8.004, 0.0], [-2.001, 4.002, 0.0], [-2.001, 8.004, 0.0], [-2.001, 10.005, 1.549], [-6.003, 6.003, 1.549], [-6.003, 10.005, 1.549], [2.001, 6.003, 1.549], [-2.001, 2.001, 1.549], [-2.001, 6.003, 1.549], [0.0, 10.005, 3.098], [-4.002, 6.003, 3.098], [-4.002, 10.005, 3.098], [-4.002, 14.007, 3.098], [0.0, 2.001, 3.098], [0.0, 6.003, 3.098], [-4.002, 4.002, 4.406], [-4.002, 8.004, 4.406], [-4.002, 12.006, 4.406], [0.0, 0.0, 4.406], [0.0, 4.002, 4.406], [0.0, 8.004, 4.406], [-1.997, 12.016, 5.724], [-6.006, 7.915, 5.699], [-6.02, 12.058, 5.717], [2.011, 7.96, 5.721], [-1.983, 4.069, 5.747], [-2.014, 7.948, 5.702], [-6.016, 9.978, 7.105], [-1.962, 2.011, 7.178], [-1.965, 9.962, 7.188], [2.001, 6.001, 7.375], [-2.045, 6.043, 7.397], [-2.055, 13.972, 7.359], [-4.049, 9.818, 8.712], [0.043, 1.632, 8.759], [-0.006, 6.459, 8.849], [0.052, 10.133, 8.791], [-4.025, 13.717, 8.957], [-4.051, 5.947, 9.008], [-3.287, 11.691, 10.076], [-0.83, 11.936, 10.085], [-7.574, 7.707, 10.164], [-4.534, 7.99, 10.171], [0.184, 8.314, 10.35], [-0.176, 4.722, 10.36], [-6.187, 10.777, 10.48], [-1.721, 2.356, 10.65], [1.664, 5.05, 11.884], [-1.477, 7.672, 11.857], [-4.115, 10.435, 12.053], [2.862, 8.269, 12.074], [-3.769, 6.034, 12.223], [0.124, 11.229, 12.28], [-1.847, 4.324, 12.19], [0.248, 2.122, 12.342], [-5.931, 8.344, 12.401], [-2.415, 13.865, 12.493], [0.401, 8.861, 13.352], [-0.366, 5.906, 13.556], [-2.309, 11.634, 13.545], [-4.802, 14.19, 13.602], [-3.02, 8.659, 13.635], [-5.817, 11.326, 13.739], [-0.366, 1.054, 14.773], [-3.046, 3.742, 14.836], [-2.898, 6.343, 14.852], [-0.255, 3.668, 14.907], [-5.508, 8.992, 14.957], [-5.686, 6.401, 14.961], [-1.037, 7.713, 15.506], [-3.73, 10.41, 15.6], [1.583, 5.074, 15.612], [1.381, 7.287, 15.76], [-1.316, 9.918, 15.814], [-3.986, 12.607, 15.888], [1.079, 9.464, 16.149], [-1.563, 12.113, 16.236], [-4.229, 14.815, 16.248], [-0.947, 5.464, 16.895], [-3.592, 8.111, 16.886], [-6.318, 10.807, 16.915], [-1.124, 2.852, 16.934], [-3.761, 5.508, 16.939], [-6.446, 8.197, 16.979], [0.4, 11.195, 18.127], [-2.27, 13.877, 18.153], [3.049, 8.574, 18.154], [2.272, 5.627, 18.224], [-0.379, 8.252, 18.19], [-3.06, 10.93, 18.215], [-0.228, 5.957, 19.437], [-2.914, 8.599, 19.393], [-5.578, 11.312, 19.402], [-0.434, 3.358, 19.483], [-3.042, 5.982, 19.464], [-5.759, 8.702, 19.468], [1.571, 7.382, 20.158], [-1.119, 10.006, 20.081], [-3.769, 12.707, 20.133], [1.298, 9.565, 20.517], [-1.381, 12.208, 20.477], [-4.014, 14.913, 20.552]]}}], "notes_on_the_results": {"notes": ["in cell 1 the two interfaces together are rich in the semiconductor's anions, as the search could choose among a face's endings and add atoms; a real contact with fewer to draw on could have another barrier", "in its cell the two crystals have mixed, so the interface isn't abrupt: the barrier there is that of the mixed layer found, and not of the contact's own crystal and face, and the interface energy includes the heat of that reaction, as far as this thin cell and short search let it go", "the search could add or remove atoms at the chemical potentials given, as if from a reservoir, and the interface energy includes what that gained; had the two crystals been their only source, with pure elements left over or the alloy's proportions shifted, the same cells would give 1.54 J/m², or less if those elements reacted in turn", "along (001) this ordered alloy is a stack of pure planes, and the search tried only three of each face's four endings, so which parent compound's layer meets the contact, and a surplus of up to a plane, may come from that limit or from only a slight preference"]}, "run_times": ["structure search with the learned potential PET-MAD (172 atoms): 1,227 s on 16 vCPUs (AMD EPYC).", "r²SCAN relaxation in our DFT code (172 atoms): 333 s on 16 vCPUs (AMD EPYC).", "r²SCAN single point in our DFT code (172 atoms): 754 s on 60 vCPUs (Intel Xeon)."]}